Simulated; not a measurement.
{"formula": "Sn3O(PO4)3", "space_group": "P2_1/m", "property": "plasma frequency and Fermi velocity", "method": {"name": "r²SCAN", "program": "The DFT code and BoltzTraP2 26.3.1", "known_error": "In our tests on 28 metals, its plasma frequencies missed the measured ones by 13% in the median and were mostly too high, most of all in the magnets Fe and FeSn, at 1.7 and 2.6 times the measured."}, "notes": ["BoltzTraP2 interpolated the bands from 303 irreducible k-points. The sums over the Fermi surface are at 300 K, without spin–orbit coupling. The plasma frequency is Drude's, unscreened. All electrons are taken to have one mean free path λ, which isn't calculated. Correlations that make electrons heavier are left out."], "caution": "Some of these results are doubtful; see the notes after them.", "structure": {"cell": {"a": 7.609, "b": 6.544, "c": 10.941, "beta": 95.64}, "sites": [["Sn", "2a", 0, 0, 0], ["Sn", "2e", 0.2385, 0.25, 0.5417], ["Sn", "2e", 0.6437, 0.25, 0.7991], ["P", "2e", 0.2379, 0.25, 0.2253], ["P", "2e", 0.3115, 0.25, 0.8793], ["P", "2e", 0.799, 0.25, 0.5215], ["O", "2e", 0.0757, 0.25, 0.1177], ["O", "2e", 0.1552, 0.25, 0.3445], ["O", "2e", 0.3593, 0.25, 0.7433], ["O", "2e", 0.4986, 0.25, 0.9475], ["O", "2e", 0.6639, 0.25, 0.6196], ["O", "2e", 0.8772, 0.25, 0.9102], ["O", "2e", 0.9839, 0.25, 0.5917], ["O", "4f", 0.2088, 0.0558, 0.906], ["O", "4f", 0.237, 0.5661, 0.5634], ["O", "4f", 0.3448, 0.061, 0.2]], "relaxed_in": "r²SCAN", "starting_structure": "a calculated one from the Materials Project"}, "values": {"plasma_frequency_eV": 1.62, "rms_fermi_velocity_1e5_m_per_s": 4.23, "resistivity_times_mean_free_path_1e-16_ohm_m2": 78.9, "lowest_plasma_frequency_eV": 0.23, "highest_plasma_frequency_eV": 2.76, "resistivity_times_mean_free_path_along_best_axis_1e-16_ohm_m2": 27.2, "resistivity_times_mean_free_path_along_worst_axis_1e-16_ohm_m2": null}, "ground_state": {"method": "r²SCAN", "program": "dft", "energy_above_hull_meV_per_atom": 120, "magnetic_order": "none"}, "notes_on_the_results": {"notes": ["The plasma frequency is 2.76 eV along b, 0.46 along a and 0.23 normal to the ab plane, with a root mean square of 1.62. On their own k-mesh, these sums have 0.080 states per eV and atom at the Fermi level.", "The resistivity times λ is 27.2 × 10⁻¹⁶ Ω m² along b, 1000 along a and 4200 normal to the ab plane, with a harmonic mean of 78.9. A product of over 999 isn't given as a value, since it is only rough, and the k-mesh's noise can make it far too low.", "Its free electrons move almost only along one direction. Such a metal often opens a gap by a Peierls distortion, which needs a larger cell or less symmetry than the relaxation allows.", "The remaining notes are on the crystal's structure and ground state.", "The ground state's Fermi level lies about 0.7 eV above a gap of about 2.0 eV, with 2 electrons between them for every 38 atoms."]}, "run_times": {"this_property": ["r²SCAN single point with band energies, 5 runs (38 atoms, 80 k-points): from 25 s (bands at 46 k-points) to 92 s (bands at 320 k-points) on 16 vCPUs (AMD EPYC), summing to 4.6 min.", "BoltzTraP2, band interpolation and Boltzmann transport, 3 runs (38 atoms, 3 bands): from 2 s (303 irreducible k-points) to 4 s (111 irreducible k-points) on 4 vCPUs (Intel Xeon), summing to 9 s.", "Together these used 74 vCPU-minutes."]}}